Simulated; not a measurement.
{"formula": "RbI", "space_group": "Fm-3m", "property": "the optical frequencies, with the atoms that move in each", "method": {"name": "lattice dynamics at Γ, starting from the crystal as relaxed in r²SCAN+D3", "program": "our DFT code", "run_in": "r²SCAN+D3", "as_run": ["Our DFT code calculated the vibrations at Γ by perturbation theory in r²SCAN+D3, for the relaxed crystal."], "in_general": "The harmonic frequencies at the zone centre of the primitive cell are calculated in the ground state's own method and magnetic order, for a metal or an insulator. They leave out the longitudinal shift, anharmonicity and the rest of the zone, so they can't show that a crystal is stable. Against 15 or more crystals' measurements, r²SCAN's and HSE06's highest frequency was typically 2 or 3% off, more if soft. Our DFT code gives the force constants, or VASP the forces on displaced atoms, from which our own scripts take them. The scripts impose the crystal's symmetry and the acoustic sum rule, and find the modes."}, "notes": ["Our DFT code calculated the vibrations at Γ by perturbation theory in r²SCAN+D3, for the relaxed crystal."], "structure": {"cell": {"a": 7.327}, "sites": [["Rb", "4a", 0, 0, 0], ["I", "4b", 0.5, 0.5, 0.5]], "relaxed_in": "r²SCAN+D3", "starting_structure": "a measured one from the Crystallography Open Database"}, "values": {"lowest_optical_vibration_at_Γ_in_cm⁻¹": 80, "highest_vibration_at_Γ_without_the_longitudinal_shift_in_cm⁻¹": 80}, "notes_on_the_results": {"notes": ["Optical vibrations at Γ in cm⁻¹: 80 (×3). Its kinetic energy is 60% Rb and 40% I. In a polar crystal these are the transverse frequencies.", "Each element's frequency in cm⁻¹, if one of its atoms moved in every primitive cell, all in step, with the other atoms held, as a root mean square over sites and directions: Rb 62 and I 51. The root mean square of all the frequencies at Γ, with the three acoustic ones as zero, is 57 cm⁻¹."]}, "run_times": {"this_calculation": ["Our DFT code, r²SCAN+D3 DFPT Γ-point phonons with their ground state (2 atoms, 5×5×5 k-mesh): 21 s on 4 vCPUs (Intel Xeon)."]}}